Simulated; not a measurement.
{"formula": "BaPd2GeAs", "space_group": "I4/mmm", "property": "Bader charges", "method": {"name": "r²SCAN, with Bader's analysis of the density", "program": "our DFT code", "known_error": "In our tests on over 100 crystals, our DFT code's and VASP's mean charges of an element differed by 0.01 e in the median, and by about 0.3 e at most, in perchlorates, where our DFT code's match a calculation with all the electrons."}, "notes": ["Sites are numbered by element in the order of the structure's list, and are given only where an element's atoms differ by 0.05 e or more.", "A Bader charge is not an oxidation state: in a salt it's usually smaller, and in an alloy it also counts how the atoms share the space.", "Our own script averages the atoms' charges, and gives any maximum of the density on a bond between two like atoms of a non-metal or metalloid to those atoms.", "Electrons between the atoms, as in an electride, count as an atom's unless the density has a maximum there."], "structure": {"cell": {"a": 4.447, "c": 21.308}, "sites": [["Ba", "4e", 0, 0, 0.1221], ["Pd", "4c", 0, 0.5, 0], ["Pd", "4e", 0, 0, 0.3087], ["Ge", "4d", 0, 0.5, 0.25], ["As", "4e", 0, 0, 0.4342]], "relaxed_in": "r²SCAN", "starting_structure": "a calculated one, made by putting other elements into a structure from the Materials Project or the Crystallography Open Database and relaxing it with the learned potential PET-OMat"}, "values": {"mean_charges_e": {"Ba": 1.3, "Pd": -0.45, "Ge": 0.07, "As": -0.46}, "charges_of_unlike_sites_e": {"Pd1": -0.25, "Pd2": -0.65}, "mean_basin_volumes_Å3": {"Ba": 24.3, "Pd": 20.6, "Ge": 18.8, "As": 21.1}}, "ground_state": {"method": "r²SCAN", "program": "our DFT code", "energy_above_hull_meV_per_atom": 53, "magnetic_order": "none"}, "run_times": {"this_property": ["Our DFT code, r²SCAN single point with Bader charges (10 atoms, 512 k-points): 33 s on 4 vCPUs (AMD EPYC)."]}}